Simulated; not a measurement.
{"formula": "KNaWO2F4", "space_group": "P4/nmm", "property": "Bader charges", "method": {"name": "r²SCAN, with Bader's analysis of the density", "program": "our DFT code", "known_error": "In our tests on over 100 crystals, our DFT code's and VASP's mean charges of an element differed by 0.01 e in the median, and by about 0.3 e at most, in perchlorates, where our DFT code's match a calculation with all the electrons."}, "notes": ["Sites are numbered by element in the order of the structure's list, and are given only where an element's atoms differ by 0.05 e or more.", "A Bader charge is not an oxidation state: in a salt it's usually smaller, and in an alloy it also counts how the atoms share the space.", "Our own script averages the atoms' charges, and gives any maximum of the density on a bond between two like atoms of a non-metal or metalloid to those atoms.", "The values leave out spin–orbit coupling.", "The remaining notes are on the crystal's structure and ground state.", "The gap in r²SCAN is typically 20 to 30% too narrow, by our tests."], "structure": {"origin_choice": 2, "cell": {"a": 5.966, "c": 8.293}, "sites": [["K", "2a", 0.75, 0.25, 0], ["Na", "2c", 0.25, 0.25, 0.2729], ["W", "2c", 0.25, 0.25, 0.7564], ["O", "2c", 0.25, 0.25, 0.5437], ["O", "2c", 0.25, 0.25, 0.9791], ["F", "8j", 0.0216, 0.0216, 0.765]], "relaxed_in": "r²SCAN", "starting_structure": "a calculated one from the Materials Project"}, "values": {"mean_charges_e": {"K": 0.9, "Na": 0.91, "W": 3.25, "O": -1.09, "F": -0.72}, "charges_of_unlike_sites_e": {"O1": -1.0, "O2": -1.18}, "mean_basin_volumes_Å3": {"K": 18.5, "Na": 8.3, "W": 8.7, "O": 18.3, "F": 15.5}}, "ground_state": {"method": "r²SCAN", "program": "our DFT code", "energy_above_hull_meV_per_atom": 148, "magnetic_order": "none"}, "notes_on_the_results": {"notes": ["The basins leave out 9% of the cell, where the density is under 0.001 electrons per bohr³."]}, "run_times": {"this_property": ["Our DFT code, r²SCAN single point with Bader charges (18 atoms, 150 k-points): 22 s on 4 vCPUs (AMD EPYC)."]}}